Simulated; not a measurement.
{"formula": "Y3SnTe2", "space_group": "C2/c", "property": "electric field gradients and quadrupole couplings", "method": {"name": "r²SCAN+rVV10", "program": "dft", "known_error": "In our tests on 74 crystals, 83 quadrupole couplings of various elements lay typically 10% from the measured ones, and within 25% four times in five, though small ones can be far off."}, "notes": ["The gradients are for atoms at rest. Vzz is the tensor's principal value of largest size. A site's number counts its element's sites in the structure's order.", "Spin–orbit coupling is left out, which can move the gradients at and beside Sn and Te. In our tests it moved some heavy elements' by next to nothing, and Bi's in Bi₂Se₃ by over half."], "caution": "Some of these results are doubtful; see the notes after them.", "values": {"sites": {"Y1": {"Vzz_1e21_V_per_m2": -7.11, "asymmetry": 0.02}, "Y2": {"Vzz_1e21_V_per_m2": 3.2, "asymmetry": 0.25}, "Sn": {"Vzz_1e21_V_per_m2": -1.86, "asymmetry": 0.17, "Vzz_axis": "towards a neighbouring Y"}, "Te1": {"Vzz_1e21_V_per_m2": -1.88, "asymmetry": 0.8}, "Te2": {"Vzz_1e21_V_per_m2": 3.71, "asymmetry": 0.25}}}, "structure": {"cell": {"a": 7.577, "b": 13.089, "c": 7.563, "beta": 109.57}, "sites": [["Y", "4c", 0.25, 0.25, 0], ["Y", "8f", 0.2351, 0.0787, 0.4974], ["Sn", "4e", 0, 0.9127, 0.25], ["Te", "4e", 0, 0.2542, 0.25], ["Te", "4e", 0, 0.5823, 0.25]], "relaxed_in": "r²SCAN+rVV10", "starting_structure": "a calculated one from the Alexandria database"}, "ground_state": {"method": "r²SCAN+rVV10", "program": "dft", "energy_above_hull_meV_per_atom": 0, "magnetic_order": "none"}, "notes_on_the_results": {"notes": ["By Löwdin's projections, Sn's p orbital along the axis of Vzz holds 1.15 electrons, and the two across it 1.14 each on average. These counts move charge from anions to cations, so they compare only between sites with like neighbours, and to about 0.03 electron. In our tests an imbalance of under 0.2 electron followed the gradient poorly.", "At Y1, Y2, Te1 and Te2, a coarser mesh of k-points may change the gradient by up to a quarter, or by 0.04 × 10²¹ V/m² where it is small.", "Where the asymmetry is near 1, Vzz's sign and axis say little."]}, "run_times": {"this_property": ["r²SCAN+rVV10 single point with electric field gradients, 2 runs (12 atoms): 17 s (256 k-points) and 31 s (576 k-points) on 16 vCPUs (AMD EPYC).", "r²SCAN+rVV10 single point (12 atoms, 256 k-points): 21 s on 16 vCPUs (AMD EPYC).", "Together these used 18 vCPU-minutes."]}}